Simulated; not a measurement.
{"formula": "Ag8Au4Bi", "space_group": "Pmm2", "property": "Mössbauer parameters", "of": {"nucleus": "197Au"}, "method": {"name": "r²SCAN", "program": "dft", "known_error": "Those of linear gold(I) were 11 to 38% too small, and those of square-planar gold(III) up to 1.9 mm/s off, most of all where the measured one is near zero."}, "notes": ["Spin–orbit coupling is left out, which can move the gradients at and beside Au and Bi. In our tests it moved some heavy elements' by next to nothing, and Bi's in Bi₂Se₃ by over half.", "Where the asymmetry is near 1, the signs and Vzz's axis say little."], "caution": "Some of these results are doubtful; see the notes after them.", "values": {"sites": {"Au1": {"isomer_shift_mm_per_s": null, "quadrupole_splitting_mm_per_s": 0.55, "Vzz_1e21_V_per_m2": 4.6, "asymmetry": 0.88, "Vzz_axis": "along b"}, "Au2": {"isomer_shift_mm_per_s": null, "quadrupole_splitting_mm_per_s": 0.48, "Vzz_1e21_V_per_m2": 3.95, "asymmetry": 0.99}, "Au3": {"isomer_shift_mm_per_s": null, "quadrupole_splitting_mm_per_s": -0.47, "Vzz_1e21_V_per_m2": -4.4, "asymmetry": 0.09, "Vzz_axis": "along a (towards a neighbouring Au)"}, "Au4": {"isomer_shift_mm_per_s": null, "quadrupole_splitting_mm_per_s": -1.42, "Vzz_1e21_V_per_m2": -13.2, "asymmetry": 0.3, "Vzz_axis": "along a (towards a neighbouring Au)"}}}, "structure": {"cell": {"a": 2.957, "b": 4.675, "c": 17.957}, "sites": [["Ag", "1a", 0, 0, 0], ["Ag", "1a", 0, 0, 0.2764], ["Ag", "1b", 0, 0.5, 0.0875], ["Ag", "1b", 0, 0.5, 0.6523], ["Ag", "1c", 0.5, 0, 0.4162], ["Ag", "1c", 0.5, 0, 0.6916], ["Ag", "1d", 0.5, 0.5, 0.2296], ["Ag", "1d", 0.5, 0.5, 0.5102], ["Au", "1a", 0, 0, 0.5557], ["Au", "1b", 0, 0.5, 0.3692], ["Au", "1c", 0.5, 0, 0.1378], ["Au", "1d", 0.5, 0.5, 0.9403], ["Bi", "1a", 0, 0, 0.8378]], "relaxed_in": "r²SCAN", "starting_structure": "a calculated one from the Alexandria database"}, "ground_state": {"method": "r²SCAN", "program": "dft", "energy_above_hull_meV_per_atom": 83, "magnetic_order": "none"}, "notes_on_the_results": {"notes": ["The parameters are for atoms at rest. Velocities are for the γ ray of 77.3 keV. The splitting has the sign of eQVzz, for the ground level's tabulated quadrupole moment Q of +547 mb (Stone, IAEA, INDC(NDS)-0833, 2021). A site's number counts its element's sites in the structure's order.", "At Au1 the isomer shift comes out as +0.97 mm/s.", "At Au1, a coarser mesh of k-points changes the quadrupole splitting by 0.08 mm/s.", "At Au2 the isomer shift comes out as +1.01 mm/s.", "At Au2, a coarser mesh of k-points changes the quadrupole splitting by 0.10 mm/s.", "At Au2 the asymmetry is so near 1 that the quadrupole splitting and Vzz have no sign.", "At Au3 the isomer shift comes out as +1.09 mm/s.", "At Au3, a coarser mesh of k-points changes the quadrupole splitting by 0.06 mm/s.", "At Au4 the isomer shift comes out as +0.31 mm/s.", "By Löwdin's projections in the DFT code, Au1's d orbitals hold 9.80 electrons, and dxy + dx²−y² − (dxz + dyz)/2 − dz² is 0.00, with z along the axis of Vzz; Au3's d orbitals hold 9.80 electrons, and dxy + dx²−y² − (dxz + dyz)/2 − dz² is +0.01, with z along the axis of Vzz; Au4's d orbitals hold 9.79 electrons, and dxy + dx²−y² − (dxz + dyz)/2 − dz² is +0.03, with z along the axis of Vzz. These counts move charge from anions to cations, so they compare only between sites with like neighbours, and to about 0.03 electron. A positive imbalance makes Vzz more positive, but uneven p orbitals, which aren't counted, often outweigh it.", "The isomer shift is against a source in Pt, from the density at the nucleus by a straight line that is fitted to the measured shifts of 12 sites. It misses those by nearly a fifth of their range, so the shift isn't given as a value."]}, "run_times": {"this_property": ["r²SCAN single point with electric field gradients (13 atoms, 756 k-points): 8.7 min on 4 vCPUs (Intel Xeon).", "r²SCAN single point with electric field gradients on a coarser k-mesh as a check (13 atoms, 336 k-points): 1.9 min on 4 vCPUs (Intel Xeon).", "r²SCAN single point (13 atoms, 336 k-points): 40 s on 16 vCPUs (Intel Xeon).", "Together these used 53 vCPU-minutes."]}}